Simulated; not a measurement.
{"formula": "C15H13Cl2N5Zn", "space_group": "C2/c", "property": "relaxed structure and formation energy", "method": {"name": "r²SCAN+rVV10", "program": "dft", "known_error": "On molecular and organic crystals with hydrogen in our tests, none with a Hubbard U, it put 14 formation energies 0.1 eV per atom below their measured enthalpies, and made volumes 5% too small, on average. Its competing phases and elements may have used any of our builds. Put on one zero, their energies agreed within 0.13 meV per atom in nine of ten, but about one magnetic run in fifty ended in another state."}, "notes": ["The hull is built from a list of measured and predicted phases of these elements, in the same method. Most of those were relaxed by a learned potential and then loosely by DFT, which in a few left the potential's cell as it was.", "The formation energy leaves out zero-point energy, which matters with so much hydrogen, and in our tests those of compounds rich in N–H bonds lay 0.06 to 0.19 eV per atom below their measured enthalpies.", "The cohesive energy is relative to free atoms, and not to free molecules.", "An organic compound can lie far above the hull and still keep, since its bonds change only over high barriers.", "The groups are judged by their atoms' distances, and leave out bonds to metals.", "A label such as C1 counts that element's sites, in the structure's order.", "The formation energy is relative to hcp Zn, graphite, N₂ molecules, H₂ molecules and Cl₂ molecules.", "Our list of phases has no other structure of this formula, so none was compared.", "In a crystal of molecules, the gap in r²SCAN+rVV10 was typically 35 to 45% narrower than by G₀W₀ in our tests."], "values": {"formation_energy_eV_per_atom": -0.15, "energy_above_hull_meV_per_atom": 185, "cohesive_energy_eV_per_atom": 4.99, "band_gap_eV": 2.84, "gap_is_direct": false, "least_direct_gap_eV": 2.87, "density_g_per_cm3": 1.75, "volume_Å3_per_atom": 10.51, "magnetic_order": "none", "covalent_groups_of_non_metals_per_formula_unit": {"C15H13N5": 1}, "dimensions_of_bonding": 0, "is_polar": false, "nearest_neighbours_Å": {"N–H": 1.02, "C–H": 1.08, "C–N": 1.34, "Zn–N": 2.08, "H–Cl": 2.21}, "neighbours": {"Zn": "3 N (1 at 2.08 and 2 at 2.10 Å) and 2 Cl at 2.35 Å [ZnN₃Cl₂ trigonal bipyramid]", "C1, C2, C4, C5 and C6": "1 H at 1.08 to 1.09 Å and 2 C at 1.38 to 1.41 Å (C–C–C 118 to 120°)", "C3 and C8": "2 N at 1.34 to 1.38 Å and 1 C at 1.40 to 1.41 Å", "C7": "1 H at 1.08 Å, 1 N at 1.35 Å and 1 C at 1.38 Å (N–C–C 123°)", "N1 and N3": "2 C at 1.34 to 1.36 Å (117 to 119° apart) and 1 Zn at 2.08 to 2.10 Å", "N2": "1 H at 1.02 Å and 2 C at 1.37 and 1.38 Å (C–N–C 133°)", "H1, H2, H3, H4, H6 and H7": "1 C at 1.08 to 1.09 Å", "H5": "1 N at 1.02 Å, facing 1 Cl at 2.21 Å (N–H···Cl 173°)", "Cl": "1 H at 2.21 Å (bonded to another atom) and 1 Zn at 2.35 Å"}, "lowest_mixture_of_other_formulas": [{"formula": "C", "share_of_atoms": 0.403}, {"formula": "Zn2(NH3)2(NH2)3Cl", "space_group": "P2_12_12", "share_of_atoms": 0.278, "formation_energy_eV_per_atom": -0.512, "structure_is_from": "OQMD"}, {"formula": "NH4Cl", "space_group": "P-43m", "share_of_atoms": 0.25, "formation_energy_eV_per_atom": -0.706, "structure_is_from": "the Materials Project"}, {"formula": "C3H6N6", "space_group": "P2_1/c", "share_of_atoms": 0.069, "formation_energy_eV_per_atom": -0.23}], "energy_above_that_mixture_meV_per_atom": 185}, "structure": {"cell": {"a": 7.159, "b": 17.162, "c": 12.559, "beta": 101.22}, "sites": [["Zn", "4e", 0, 0.0883, 0.25], ["C", "4e", 0, 0.8037, 0.25], ["C", "8f", 0.0628, 0.3875, 0.407], ["C", "8f", 0.0733, 0.0743, 0.8407], ["C", "8f", 0.0747, 0.1557, 0.8435], ["C", "8f", 0.0802, 0.3284, 0.4845], ["C", "8f", 0.1545, 0.4575, 0.4324], ["C", "8f", 0.1901, 0.343, 0.5852], ["C", "8f", 0.2372, 0.0325, 0.4623], ["N", "4e", 0, 0.9668, 0.25], ["N", "8f", 0.1493, 0.0382, 0.9375], ["N", "8f", 0.22, 0.0889, 0.3878], ["H", "4e", 0, 0.7407, 0.25], ["H", "8f", 0.0107, 0.2726, 0.4662], ["H", "8f", 0.026, 0.3785, 0.1724], ["H", "8f", 0.1376, 0.1853, 0.9179], ["H", "8f", 0.1728, 0.0763, 1.0015], ["H", "8f", 0.1426, 0.5055, 0.3752], ["H", "8f", 0.2116, 0.2995, 0.6488], ["Cl", "8f", 0.1928, 0.1521, 0.1455]], "relaxed_in": "r²SCAN+rVV10", "before_relaxation": {"source": "a measured one from the Crystallography Open Database", "space_group": "C2/c", "cell": {"a": 7.519, "b": 17.202, "c": 12.869, "beta": 103.96}, "sites": [["Zn", "4e", 0, 0.0879, 0.25], ["C", "4e", 0, 0.8036, 0.25], ["C", "8f", 0.0622, 0.3926, 0.4075], ["C", "8f", 0.0682, 0.0756, 0.8406], ["C", "8f", 0.0686, 0.1563, 0.8432], ["C", "8f", 0.0723, 0.3356, 0.4841], ["C", "8f", 0.1584, 0.4603, 0.4328], ["C", "8f", 0.1802, 0.3489, 0.5844], ["C", "8f", 0.2347, 0.0305, 0.4624], ["N", "4e", 0, 0.9659, 0.25], ["N", "8f", 0.1377, 0.0382, 0.9377], ["N", "8f", 0.2225, 0.0847, 0.388], ["H", "4e", 0, 0.7481, 0.25], ["H", "8f", 0.0062, 0.2884, 0.4675], ["H", "8f", 0.012, 0.3851, 0.1626], ["H", "8f", 0.1162, 0.1833, 0.9084], ["H", "8f", 0.152, 0.067, 0.984], ["H", "8f", 0.1533, 0.5, 0.3811], ["H", "8f", 0.1868, 0.3098, 0.6373], ["Cl", "8f", 0.1736, 0.1516, 0.1475]]}}, "measured": ["Measured at 301 K: a = 7.519 Å, b = 17.202 Å, c = 12.869 Å and β = 103.96° (Ho et al., Journal of the Chemical Society, Dalton Transactions, 1999; COD 7027270). The relaxed volume is 6.3% smaller. In the measured cell, the relaxed fractional coordinates put every atom but H within 0.16 Å of its measured place, and every H within 0.29 Å. A measured place of H is often rough, above all where it was found with X-rays, which hardly see H and put it too near the atom that it is bonded to."], "notes_on_the_results": {"notes": ["DFT reaches this structure both by itself and after a learned potential has taken the relaxation's first steps. No distortion of lower symmetry was looked for, except any that an order of spins or orbitals brings, so the crystal may be unstable against one.", "Its volume ends 6% smaller than in the measured structure from which it began. The calculation leaves out thermal and zero-point expansion.", "The strongest bonds, judged by their lengths, form separate ZnC₁₅N₅H₁₃Cl₂ groups, and the shortest contact between those is H–H at 2.06 Å. Between atoms other than H it is N–N at 3.17 Å.", "No moments survive from a start with parallel spins.", "The band gap is indirect, from Γ to the zone-boundary point k = (0.5, 0.5, −0.5). The least direct gap lies at a point near k = (0.3, 0.33, −0.17). Here k is in the reciprocal axes of the conventional cell."]}, "run_times": {"relaxation_and_ground_state": ["The learned potential PET-MAD, first guess at the structure, which DFT may not use (72 atoms): 35 s on 4 vCPUs (AMD EPYC).", "r²SCAN+rVV10 single point, 2 runs (72 atoms, 12 k-points, spin-polarised): 23 to 31 s each on 16 vCPUs (Intel Xeon).", "r²SCAN+rVV10 relaxation, 4 runs (72 atoms): from 16 s (16 k-points, 2 steps) to 64 s (75 k-points, 2 steps) on 16 vCPUs (Intel Xeon), summing to 3.2 min.", "r²SCAN+rVV10 single point with band energies, 2 runs (72 atoms, 16 k-points): 33 s (bands at 30 k-points) and 40 s (bands at 47 k-points) on 16 vCPUs (Intel Xeon).", "Together these used 88 vCPU-minutes."]}}